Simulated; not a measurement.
{"formula": "CsKYb2P2", "space_group": "P4mm", "property": "band gap", "method": {"name": "HSE06, without phonons or spin–orbit coupling, but for the values that name the coupling", "program": "dft", "known_error": "In our tests on two compounds of divalent ytterbium, HSE06's gap without spin–orbit coupling was 0.3 and 0.85 eV narrower than the measured one."}, "notes": ["The change that spin–orbit coupling makes to the gap is from HSE06 made self-consistent with it.", "HSE06 puts ytterbium's filled 4f levels too high, so a gap that starts from them is too narrow, and far too narrow with the coupling.", "The remaining notes are on the crystal's structure and ground state.", "r²SCAN binds trivalent Yb too weakly, by about 0.6 eV for each Yb atom beyond its usual error, and divalent YbCl₂ by 0.4, in our tests against measurement.", "r²SCAN puts ytterbium's filled 4f states too high, so the real gap may be much wider than r²SCAN's."], "structure": {"cell": {"a": 4.939, "c": 7.839}, "sites": [["Cs", "1a", 0, 0, 0], ["K", "1b", 0.5, 0.5, 0.2454], ["Yb", "2c", 0.5, 0, 0.6197], ["P", "1a", 0, 0, 0.4453], ["P", "1b", 0.5, 0.5, 0.8003]], "relaxed_in": "r²SCAN+rVV10", "starting_structure": "a calculated one from the Open Quantum Materials Database"}, "values": {"band_gap_eV": 1.44, "gap_type": "indirect", "valence_top_at": "M", "conduction_bottom_at": "Γ", "least_direct_gap_eV": 1.51, "least_direct_gap_at": "M", "band_gap_with_spin_orbit_eV": 1.03, "gap_type_with_spin_orbit": "indirect, but nearly direct", "least_direct_gap_with_spin_orbit_eV": 1.05}, "ground_state": {"method": "r²SCAN+rVV10", "program": "dft", "energy_above_hull_meV_per_atom": 67, "band_gap_eV": 0.09, "band_gap_with_spin_orbit_eV": 0.0, "magnetic_order": "none"}, "notes_on_the_results": {"notes": ["The remaining notes are on the crystal's structure and ground state.", "Spin–orbit coupling takes the ground state's density of states at the Fermi level from 0.00 to 0.79 per eV per atom."]}, "run_times": {"this_property": ["HSE06 single point with band energies (6 atoms, 72 k-points, bands at 3 k-points): 2.1 min on 16 vCPUs (AMD EPYC).", "HSE06+SOC single point (6 atoms, 72 k-points): 6.7 min on 16 vCPUs (Intel Xeon).", "Together these used 2.3 vCPU-hours."]}}